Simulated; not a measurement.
{"formula": "MgAu2ZnGa", "space_group": "P3m1", "property": "Bader charges", "method": {"name": "r²SCAN, with Bader's analysis of the density", "program": "our DFT code", "known_error": "In our tests on over 100 crystals, our DFT code's and VASP's mean charges of an element differed by 0.01 e in the median, and by about 0.3 e at most, in perchlorates, where our DFT code's match a calculation with all the electrons."}, "notes": ["Sites are numbered by element in the order of the structure's list, and are given only where an element's atoms differ by 0.05 e or more.", "A Bader charge is not an oxidation state: in a salt it's usually smaller, and in an alloy it also counts how the atoms share the space.", "Our own script averages the atoms' charges, and gives any maximum of the density on a bond between two like atoms of a non-metal or metalloid to those atoms.", "Electrons between the atoms, as in an electride, count as an atom's unless the density has a maximum there.", "The values leave out spin–orbit coupling."], "values": {"mean_charges_e": {"Mg": 1.62, "Au": -1.28, "Zn": 0.45, "Ga": 0.48}, "charges_of_unlike_sites_e": {"Au1": -1.31, "Au2": -1.25}, "mean_basin_volumes_Å3": {"Mg": 6.1, "Au": 26.6, "Zn": 15.0, "Ga": 16.7}}, "structure": {"cell": {"a": 4.493, "c": 5.201}, "sites": [["Mg", "1a", 0, 0, 0], ["Au", "1b", "1/3", "2/3", 0.1688], ["Au", "1c", "2/3", "1/3", 0.8339], ["Zn", "1b", "1/3", "2/3", 0.6564], ["Ga", "1c", "2/3", "1/3", 0.3504]], "relaxed_in": "r²SCAN", "starting_structure": "a calculated one from the Alexandria database"}, "ground_state": {"method": "r²SCAN", "program": "our DFT code", "energy_above_hull_meV_per_atom": 7, "magnetic_order": "none"}, "run_times": {"this_property": ["Our DFT code, r²SCAN single point with Bader charges (5 atoms, 1,152 k-points): 21 s on 4 vCPUs (AMD EPYC)."]}}